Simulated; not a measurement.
{"formula": "UPd2Ge2", "space_group": "I4/mmm", "property": "magnetic ground state among collinear orders", "method": {"name": "r²SCAN", "program": "dft", "known_error": "On compounds of Ce, Yb and the actinides in our tests, it told rightly whether a magnet has a net moment or is an antiferromagnet in 29 of 41, and gave moments to 30 of 43 that have no magnetic order."}, "notes": ["The moments are spins alone, and a site's is that within a sphere whose radius is about 0.4 of its atom's shortest bond.", "The values with spin–orbit coupling rest on a further run, with no atom moved and the spins started along c. All the others leave it out.", "A partly filled 5f shell has several states in r²SCAN, and a calculation can end in one that is up to 0.1 eV per atom above the lowest, with another gap and another ranking of the magnetic orders. In our tests, r²SCAN's volumes for metals with moments on uranium ran from 4% too small to 7% too large.", "The moments on uranium are the spins alone, without the orbital moment, which opposes the spin and is usually as large or larger. The real moments on uranium, and their order, may be quite different, and in many such metals they vanish.", "The fillings of the 5f orbitals in these states weren't compared, so some of the difference between them may not be a coupling of the spins.", "DFT can miss strong correlation in the 5f bands of uranium, so the real states at the Fermi level may be quite different.", "r²SCAN can give a metal moments that are too large, or that the real one lacks, and can choose the wrong order."], "caution": "Some of these results are doubtful; see the notes after them.", "structure": {"cell": {"a": 4.209, "c": 10.454}, "sites": [["U", "2a", 0, 0, 0], ["Pd", "4d", 0, 0.5, 0.25], ["Ge", "4e", 0, 0, 0.3831]], "relaxed_in": "r²SCAN", "starting_structure": "a calculated one from the Materials Project"}, "values": {"magnetic_order": "antiferromagnetic", "kind_of_order_is_decided_in_this_method": true, "net_moment_μB_per_formula_unit": 0.0, "site_moments_μB": {"U": [2.56, -2.56]}, "with_spin_orbit": {"sizes_of_spin_moments_μB": {"U": 2.38}}, "without_it_on_the_same_k_points": {"sizes_of_spin_moments_μB": {"U": 2.56}}, "list_of_orders": [{"order": "the ground state's order (spins opposed in half of the U–U pairs at 4.20 Å and half at 6.03 Å)", "energy_meV_per_magnetic_atom": -48}, {"order": "spins opposed in none of the U–U pairs at 4.20 Å and all at 6.03 Å", "energy_meV_per_magnetic_atom": -20}, {"order": "parallel spins", "energy_meV_per_magnetic_atom": 0}, {"order": "spins opposed in all of the U–U pairs at 4.20 Å and half at 6.03 Å", "energy_meV_per_magnetic_atom": 22}]}, "measured": ["The measured magnetic order is antiferromagnetic, a longitudinal wave with k = (0, 0, 0.748), at 4.2 K, by neutron diffraction, on a polycrystal (Ptasiewicz-Bak, Journal of Physics F: Metal Physics, 1981).", "A real order can be non-collinear, or repeat over a longer distance than any of the few arrangements that are calculated."], "ground_state": {"method": "r²SCAN", "program": "dft", "energy_above_hull_meV_per_atom": 0}, "notes_on_the_results": {"notes": ["By their coarse meshes of k-points, the list's energies can be several meV off.", "Spins are opposed in half of the U–U pairs at 4.21 Å and in all at 5.95 Å. The spins form alternating (101) layers, 3.9 Å apart.", "This is the lowest state found from five collinear starts. The list's distances and energies, per U, are from rougher runs with fewer k-points, on the structure relaxed from parallel spins. With the two compared states relaxed and with the full k-points, this state lies 55 meV per U below parallel spins. The list leaves out the state without moments, which lies at +1208.", "In its magnetic order, a distortion strains the crystal by up to 0.8% and shifts atoms by up to 0.02 Å, which is averaged out in the structure that is given."]}}